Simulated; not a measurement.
{"material": "amorphous Si₀.₉Be₀.₁O₁.₉ on 4H-SiC", "family": "amorphous insulators on GaN and silicon carbide", "design": {"channel": "4H-SiC", "host": "Si", "guest": "Be", "share": 0.1, "nitrogen": 0}, "what": "one cell of amorphous Si₀.₉Be₀.₁O₁.₉", "formula": "Be4O76Si36", "method": "Quenched from the melt with the learned potential PET-MAD, which also gave the vibrations, and relaxed with its cell in r²SCAN (our DFT code). The gap with vibrations is from one snapshot, so its difference from the gap at rest is noisy. A gap is at Γ. It passes over one filled level for every 20 anions, and up to as many empty ones that are spread over fewer than ten atoms. The optical permittivity is from r²SCAN in VASP.", "check_against_measurements": {"summary": "Barriers for holes were compared with 18 photoemission values from three groups, mostly of simple oxides on GaN. A change of insulator within one group's values was 0.63 eV off, against 1.03 eV for predicting no change, but among the metal oxides alone it was hardly better than predicting no change. Barriers for electrons failed the same check (1.6 eV off, no better than no change), and oxynitrides, the interface's own dipole and the other properties are unchecked.", "properties": {"barrier for holes": {"bar": "missed, with an error in a change of 0.63 eV, where 0.5 was allowed and predicting no change gives 1.03", "least_change_taken_as_resolved": "0.65 eV"}}, "failed": {"barrier for electrons": "an error in a change of 1.63 eV, against a bar of 0.50 and 1.60 for predicting no change"}}, "known_limit": "Against 12 measured cases on GaN and SiC, ten of this method's conduction edges were within about 0.8 eV, as often high as low. MgO's was about 3 eV too low, and that of an oxide of Al and Ti 1.5 eV too high. So a change in the barrier for electrons between insulators was no better than predicting none.", "caveats": ["By our own rule, a cell is partly crystallised if its cations' strongest Bragg peak is over half a perfect crystal's. Glassy ones have 0.15 to 0.4 of it, and some lie between.", "The hybrid's gaps of these glasses can miss those of real films by about 2 eV either way. Silica's is 9.9 eV against a measured 8.9 (Afanas'ev and Stesmans, 2000), and MgO's barriers on GaN are 2.3 eV for holes and 0.1 for electrons, against a measured 1.2 and 2.8 (Supardan and colleagues, 2019)."], "quench_ps": 13.8, "partly_crystallised": false, "density_g_cm3": 2.327, "optical_permittivity_zz": 2.202, "gap_ev": {"r2scan": 5.659, "hse06": 6.776, "dielectric_dependent_pbe0": 9.7, "dielectric_dependent_pbe0_with_vibrations": 9.436}, "cations": {"Be": {"anions_around": 3.75, "median_bond_angstrom": 1.648}, "Si": {"anions_around": 4.0, "median_bond_angstrom": 1.62}}, "largest_force_left_ev_angstrom": 0.041, "structure_from_learned_potential": {"lattice_angstrom": [[11.714, 0.0, 0.0], [0.0, 11.714, 0.0], [0.0, 0.0, 11.714]], "sites_fractional": [["O", 0.4917, 0.7678, 0.3675], ["O", 0.3684, 0.1195, 0.6292], ["O", 0.6744, 0.5015, 0.4427], ["O", 0.5995, 0.3674, 0.8077], ["Si", 0.4056, 0.6564, 0.7248], ["Si", 0.7819, 0.5766, 0.4857], ["Si", 0.2246, 0.3917, 0.5035], ["Si", 0.82, 0.1923, 0.3067], ["O", 0.4693, 0.9785, 0.3141], ["O", 0.2835, 0.6529, 0.6611], ["O", 0.1786, 0.2164, 0.7073], ["Si", 0.6265, 0.0172, 0.894], ["O", 0.725, 0.6866, 0.5483], ["O", 0.0162, 0.5949, 0.8996], ["Si", 0.0702, 0.2372, 0.6198], ["Si", 0.1381, 0.9079, 0.7526], ["Si", 0.6442, 0.6722, 0.6609], ["O", 0.8729, 0.1521, 0.9716], ["O", 0.1425, 0.7336, 0.5047], ["Si", 0.7085, 0.6308, 0.9921], ["O", 0.1173, 0.0834, 0.2856], ["Si", 0.977, 0.244, 0.996], ["O", 0.5329, 0.9159, 0.9059], ["Si", 0.8682, 0.4093, 0.662], ["O", 0.3989, 0.7433, 0.8316], ["O", 0.5088, 0.6992, 0.6412], ["Si", 0.2958, 0.3018, 0.2789], ["O", 0.7912, 0.1691, 0.1745], ["O", 0.5232, 0.357, 0.372], ["O", 0.8429, 0.8617, 0.3353], ["O", 0.4068, 0.2889, 0.7703], ["O", 0.2552, 0.9285, 0.689], ["O", 0.902, 0.7722, 0.8109], ["Si", 0.0622, 0.2039, 0.2501], ["O", 0.6882, 0.7675, 0.748], ["O", 0.6561, 0.5405, 0.7007], ["O", 0.1026, 0.0117, 0.8371], ["O", 0.743, 0.9548, 0.8435], ["O", 0.0874, 0.2158, 0.919], ["Si", 0.1473, 0.9953, 0.3879], ["Si", 0.7835, 0.8603, 0.1926], ["Si", 0.978, 0.9878, 0.569], ["O", 0.6489, 0.8652, 0.2221], ["Si", 0.4176, 0.6522, 0.347], ["O", 0.5734, 0.1323, 0.8325], ["O", 0.4379, 0.5241, 0.7604], ["O", 0.5914, 0.3658, 0.1599], ["O", 0.6448, 0.6236, 0.116], ["Si", 0.0218, 0.6991, 0.8069], ["O", 0.8519, 0.6303, 0.3778], ["Si", 0.3123, 0.0262, 0.0265], ["Si", 0.7934, 0.0872, 0.0656], ["Si", 0.781, 0.9535, 0.434], ["O", 0.2266, 0.037, 0.4872], ["O", 0.2799, 0.6725, 0.343], ["O", 0.0108, 0.2131, 0.1245], ["O", 0.459, 0.5012, 0.0376], ["O", 0.1315, 0.2893, 0.505], ["Si", 0.4426, 0.0977, 0.2505], ["Be", 0.5763, 0.5087, 0.8133], ["O", 0.3142, 0.3589, 0.6091], ["Si", 0.9164, 0.4967, 0.912], ["O", 0.7903, 0.0767, 0.3764], ["Si", 0.169, 0.7503, 0.3708], ["O", 0.1976, 0.8783, 0.331], ["O", 0.1753, 0.044, 0.0518], ["O", 0.8703, 0.4736, 0.7853], ["O", 0.2968, 0.3892, 0.3869], ["Si", 0.7741, 0.8173, 0.8414], ["O", 0.0224, 0.9608, 0.4411], ["O", 0.3023, 0.1095, 0.9103], ["O", 0.4537, 0.5602, 0.4445], ["Si", 0.3151, 0.2299, 0.6804], ["Si", 0.5624, 0.8798, 0.3345], ["O", 0.9994, 0.1212, 0.5983], ["O", 0.6666, 0.0663, 0.0178], ["Be", 0.2888, 0.0184, 0.5996], ["O", 0.5609, 0.1681, 0.2543], ["O", 0.4521, 0.6037, 0.2249], ["O", 0.4833, 0.282, 0.9822], ["O", 0.0466, 0.7197, 0.3059], ["Si", 0.5452, 0.4567, 0.4647], ["Si", 0.4735, 0.3732, 0.0854], ["Si", 0.5068, 0.6167, 0.0993], ["Be", 0.427, 0.4133, 0.681], ["Si", 0.162, 0.6344, 0.5993], ["Si", 0.5217, 0.2611, 0.8511], ["O", 0.9505, 0.2284, 0.3309], ["O", 0.1612, 0.2982, 0.2518], ["O", 0.4674, 0.7354, 0.0421], ["O", 0.3323, 0.8957, 0.9896], ["Si", 0.4361, 0.8206, 0.9384], ["O", 0.8553, 0.7418, 0.1777], ["O", 0.8201, 0.5511, 0.9934], ["Si", 0.6047, 0.2973, 0.279], ["O", 0.5309, 0.4024, 0.592], ["O", 0.9849, 0.3336, 0.6645], ["O", 0.8736, 0.5066, 0.5601], ["O", 0.6498, 0.913, 0.438], ["O", 0.7313, 0.2933, 0.3351], ["Be", 0.6468, 0.3984, 0.6763], ["O", 0.1679, 0.5127, 0.5321], ["O", 0.1248, 0.7896, 0.8261], ["O", 0.0314, 0.9053, 0.662], ["O", 0.0535, 0.6385, 0.6846], ["Si", 0.9107, 0.7276, 0.3051], ["O", 0.3656, 0.3444, 0.1679], ["O", 0.9506, 0.3768, 0.9734], ["Si", 0.1606, 0.1005, 0.9216], ["O", 0.8421, 0.9534, 0.5559], ["O", 0.8341, 0.9611, 0.1158], ["O", 0.6128, 0.5927, 0.9044], ["O", 0.756, 0.3369, 0.6419], ["O", 0.7439, 0.7653, 0.9678], ["O", 0.3459, 0.1759, 0.3107], ["O", 0.4015, 0.0679, 0.1216]]}, "structure_after_r2scan": {"lattice_angstrom": [[11.67, 0.088, -0.029], [0.088, 11.511, 0.203], [-0.029, 0.203, 12.026]], "sites_fractional": [["O", 0.498, 0.7623, 0.3698], ["O", 0.3728, 0.1188, 0.629], ["O", 0.6779, 0.4942, 0.4483], ["O", 0.5966, 0.3681, 0.8112], ["Si", 0.4041, 0.6613, 0.7269], ["Si", 0.7802, 0.5749, 0.4912], ["Si", 0.225, 0.3939, 0.503], ["Si", 0.8183, 0.1932, 0.2955], ["O", 0.4666, 0.9742, 0.3096], ["O", 0.282, 0.6591, 0.6641], ["O", 0.1813, 0.2136, 0.7056], ["Si", 0.6277, 0.0158, 0.8948], ["O", 0.7178, 0.6869, 0.5453], ["O", 0.0179, 0.5921, 0.8965], ["Si", 0.0706, 0.2384, 0.6218], ["Si", 0.1416, 0.9078, 0.7497], ["Si", 0.6422, 0.6759, 0.6591], ["O", 0.874, 0.1483, 0.9738], ["O", 0.1451, 0.739, 0.5046], ["Si", 0.7047, 0.6285, 0.9868], ["O", 0.1207, 0.0871, 0.2874], ["Si", 0.9777, 0.2402, 0.9952], ["O", 0.5351, 0.9134, 0.9037], ["Si", 0.8685, 0.4086, 0.6715], ["O", 0.3996, 0.742, 0.8345], ["O", 0.5058, 0.7079, 0.6443], ["Si", 0.2902, 0.3056, 0.2791], ["O", 0.7877, 0.1711, 0.1673], ["O", 0.5241, 0.3518, 0.3775], ["O", 0.8468, 0.8584, 0.3379], ["O", 0.4038, 0.2893, 0.7705], ["O", 0.2592, 0.9269, 0.6879], ["O", 0.9034, 0.774, 0.8071], ["Si", 0.0617, 0.207, 0.245], ["O", 0.6919, 0.7693, 0.7413], ["O", 0.654, 0.5414, 0.7015], ["O", 0.1074, 0.0118, 0.8312], ["O", 0.7425, 0.9577, 0.8385], ["O", 0.0823, 0.2149, 0.9126], ["Si", 0.1513, 0.998, 0.3907], ["Si", 0.7864, 0.8576, 0.2003], ["Si", 0.9794, 0.9897, 0.5666], ["O", 0.6512, 0.8625, 0.226], ["Si", 0.4219, 0.6485, 0.3484], ["O", 0.5696, 0.1351, 0.8395], ["O", 0.4368, 0.5244, 0.7576], ["O", 0.5825, 0.3702, 0.162], ["O", 0.6451, 0.6195, 0.1096], ["Si", 0.0235, 0.6987, 0.8037], ["O", 0.8542, 0.6261, 0.3864], ["Si", 0.3103, 0.0278, 0.0255], ["Si", 0.793, 0.0848, 0.0661], ["Si", 0.7835, 0.9525, 0.4313], ["O", 0.2324, 0.0368, 0.4865], ["O", 0.2839, 0.6711, 0.3464], ["O", 0.0177, 0.2075, 0.1196], ["O", 0.4504, 0.5087, 0.0409], ["O", 0.1286, 0.2943, 0.5085], ["Si", 0.4369, 0.0972, 0.2475], ["Be", 0.5751, 0.5099, 0.812], ["O", 0.3173, 0.3584, 0.6053], ["Si", 0.9163, 0.4965, 0.9118], ["O", 0.7937, 0.0743, 0.3657], ["Si", 0.1723, 0.7501, 0.3734], ["O", 0.1991, 0.8808, 0.3329], ["O", 0.1717, 0.0397, 0.0442], ["O", 0.8696, 0.4737, 0.7892], ["O", 0.2917, 0.3892, 0.3861], ["Si", 0.774, 0.8175, 0.8355], ["O", 0.0259, 0.9657, 0.4431], ["O", 0.3013, 0.1155, 0.9113], ["O", 0.4554, 0.554, 0.4468], ["Si", 0.3178, 0.2285, 0.6798], ["Si", 0.5647, 0.8777, 0.3347], ["O", 0.9984, 0.1242, 0.5961], ["O", 0.6684, 0.0589, 0.0163], ["Be", 0.2934, 0.0179, 0.5981], ["O", 0.555, 0.1681, 0.2511], ["O", 0.4576, 0.6033, 0.229], ["O", 0.4764, 0.2886, 0.9836], ["O", 0.0507, 0.7153, 0.3118], ["Si", 0.5487, 0.4486, 0.4691], ["Si", 0.466, 0.3765, 0.0862], ["Si", 0.5059, 0.6178, 0.1038], ["Be", 0.4278, 0.4142, 0.68], ["Si", 0.1629, 0.6383, 0.6007], ["Si", 0.5156, 0.2643, 0.8567], ["O", 0.9474, 0.2334, 0.3177], ["O", 0.1555, 0.3071, 0.2498], ["O", 0.4674, 0.739, 0.0446], ["O", 0.333, 0.8986, 0.9845], ["Si", 0.4362, 0.8204, 0.9369], ["O", 0.8568, 0.7359, 0.1871], ["O", 0.819, 0.5494, 0.9899], ["Si", 0.5984, 0.2974, 0.2787], ["O", 0.5338, 0.3971, 0.596], ["O", 0.9876, 0.3337, 0.6727], ["O", 0.8725, 0.5081, 0.5702], ["O", 0.6517, 0.9136, 0.4339], ["O", 0.7281, 0.2932, 0.3261], ["Be", 0.6469, 0.397, 0.6824], ["O", 0.1718, 0.5177, 0.5337], ["O", 0.1276, 0.787, 0.824], ["O", 0.0348, 0.9063, 0.6606], ["O", 0.0547, 0.6403, 0.6843], ["Si", 0.9144, 0.7216, 0.3112], ["O", 0.3596, 0.3481, 0.1694], ["O", 0.9509, 0.3759, 0.9769], ["Si", 0.1598, 0.0992, 0.9161], ["O", 0.844, 0.9535, 0.5506], ["O", 0.8369, 0.9583, 0.1216], ["O", 0.6096, 0.5911, 0.9018], ["O", 0.7576, 0.334, 0.6551], ["O", 0.742, 0.7637, 0.9588], ["O", 0.3411, 0.1754, 0.3087], ["O", 0.394, 0.0698, 0.1221]]}, "run_times": ["r²SCAN and HSE06 on the channel's crystal in our DFT code (8 atoms): 8 s on 16 vCPUs (Intel Xeon).", "melt, quench and vibrations of the glass with PET-MAD, 6 runs (116 atoms): 2,391 to 2,605 s each on 4 vCPUs (AMD EPYC).", "r²SCAN relaxation of the glass in our DFT code, 6 runs (116 atoms): 122 to 390 s each on 16 vCPUs (AMD EPYC, Intel Xeon).", "levels of the glass in our DFT code, once with HSE06 and twice with dielectric-dependent PBE0, 6 runs (116 atoms): 245 to 318 s each on 16 vCPUs (AMD EPYC, Intel Xeon).", "melt and quench of the insulator on the channel with PET-MAD, 10 runs (290 atoms): 1,322 to 1,901 s each on 16 vCPUs (AMD EPYC).", "r²SCAN relaxation of the stack in our DFT code, 10 runs (386 atoms): 154 to 470 s each on 16 vCPUs (Intel Xeon)."]}